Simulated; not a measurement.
{"formula": "Mn2Pd8Te", "space_group": "C2/m", "property": "orbital make-up of the electronic states", "method": {"name": "r²SCAN, with Löwdin's projections of the states", "program": "our DFT code", "known_error": "In our tests on 61 crystals, our DFT code and VASP agreed within 0.05 eV on a centre and 1 point on a share nine times in ten, but another choice of orbitals often changes a share by 10 to 60% of itself, and typically moves a centre by 0.1 eV, or by 0.3 for an early metal's d and 0.7 for a metal's p."}, "notes": ["Our DFT code projects the states on free atoms' orbitals, made orthogonal by Löwdin's method, and our own script averages over energy, so counts and shares are approximate.", "A shell's centre is the mean energy of the middle 80% of its filled states, over all its element's atoms, and its marks are the means around their 10% and 90% points. Its count includes its share of the bonds, so a formally empty shell has one too.", "Energies are from the Fermi level, and states are counted down to −12 eV, or −17 for Te 5s and Te 5p. A shell may have gaps between its marks, so its centre is a mean and needn't be a level. Weight in a distant band can pull a mark far out, and the centre too.", "Densities of states are of both spins, and are converged to about 5%, except beside narrow peaks and in dips. Those at the Fermi level are averaged over about 0.1 eV, so beside a steep edge they take in its tail.", "The rest of the states lies in shells that aren't named, such as most elements' outer s, or in no orbital, as between the atoms. Most metals' empty p shells aren't projected on, so their neighbours' counts and shares take in part of that weight.", "These states are calculated without spin–orbit coupling, which would split Te 5p.", "The remaining notes are on the crystal's structure and ground state.", "r²SCAN can give a metal moments that are too large, or that the real one lacks, and can choose the wrong order."], "values": {"filled_shells": {"Mn 3d": {"electrons_per_atom": 5.4, "centre_eV": -3.18, "lower_mark_eV": -4.7, "upper_mark_eV": -1.3}, "Pd 4d": {"electrons_per_atom": 9.4, "centre_eV": -2.76, "lower_mark_eV": -4.7, "upper_mark_eV": -0.9}, "Te 5s": {"electrons_per_atom": 1.7, "centre_eV": -12.51, "lower_mark_eV": -13.4, "upper_mark_eV": -3.6}, "Te 5p": {"electrons_per_atom": 3.9, "centre_eV": -5.27, "lower_mark_eV": -6.8, "upper_mark_eV": -1.1}}, "states_at_the_fermi_level_per_eV_per_atom": 0.43, "mean_states_per_eV_per_atom_in_ranges_from_the_fermi_level": {"−1.5 to 0 eV": 1.17, "−0.3 to 0 eV": 0.42, "0 to 0.3 eV": 0.4, "0 to 1.5 eV": 0.39}, "shares_at_the_fermi_level_percent": {"Pd 4d": 56, "Te 5p": 13, "Mn 3d": 6, "Te 5s": 2, "the rest": 23}, "states_at_the_fermi_level_per_eV_per_atom_of_its_element": {"Mn 3d": 0.15, "Pd 4d": 0.33, "Te 5s": 0.095, "Te 5p": 0.6}}, "structure": {"cell": {"a": 14.127, "b": 4.084, "c": 6.108, "beta": 103.78}, "sites": [["Mn", "4i", 0.2778, 0, 0.3517], ["Pd", "4i", 0.0965, 0, 0.4608], ["Pd", "4i", 0.1788, 0, 0.9178], ["Pd", "4i", 0.3473, 0, 0.7893], ["Pd", "4i", 0.4569, 0, 0.2679], ["Te", "2a", 0, 0, 0]], "relaxed_in": "r²SCAN", "starting_structure": "a calculated one from the Alexandria database"}, "ground_state": {"method": "r²SCAN", "program": "our DFT code", "energy_above_hull_meV_per_atom": 39, "magnetic_order": "antiferromagnetic"}, "notes_on_the_results": {"notes": ["Within 1.5 eV of the Fermi level the density of states, per eV and atom and averaged over about 0.1 eV, is highest (2.00) at the lower end of that range. Within 1.5 eV of the Fermi level it is lowest (0.36) at +1.45 eV."]}, "run_times": {"this_property": ["Our DFT code, r²SCAN single point with density of states (22 atoms, 162 k-points, 880-point k-mesh for the density of states, spin-polarised): 14 min on 16 vCPUs (AMD EPYC)."]}}